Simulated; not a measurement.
{"material": "NbPt₂ on InP(001)", "family": "metallic compounds on III–V and II–VI semiconductors", "design": {"semiconductor": "InP", "face": "(001)", "contact": "NbPt2"}, "name": "NbPt₂ on InP(001)", "semiconductor": "InP", "semiconductor_face": "(001)", "contact": "NbPt2", "contact_structure": "relaxed from COD 1523673", "contact_space_group": "Immm", "spin": "none, so any magnetic order is left out", "terminating_element": null, "segregated_element": null, "method": "Periodic cells of alternating semiconductor and contact, each with two interfaces and its own orientation of the contact, which takes the strain. The learned potential PET-MAD chose each cell's endings and arrangement. Our DFT code then relaxed all but the semiconductor's middle in r²SCAN (PAW, 480 eV). A barrier joins r²SCAN's Fermi level to the bulk's HSE06 band edges through the electrostatic potential in that middle, with spin–orbit coupling in the valence edge. It and the interface energy are means of the cell's two interfaces. The interface energy is against the bulk semiconductor and the strained contact, whose strain energy is the learned potential's, at the chemical potentials given, which are in the middle of any range that is left free, and against the pure element for any added atoms. That with no reservoir has each cell at the potentials that favour it least, of those that the two crystals allow. A relaxation has settled once its forces are under 0.12 eV/Å and the next step promises under 0.03 eV, or once they are under 0.35 eV/Å and two steps have gained under 0.03 eV.", "check_against_measurements": {"summary": "This method failed its comparison with measurements on such contacts. Against 47 published barriers of cleanly laid contacts on III–V crystals, nearly all pure metals and two on an antimony-covered face, it was 0.30 eV off (root mean square), and 0.19 eV too low on average. The difference between two contacts on one crystal was 0.22 eV off, which is worse than the 0.17 eV of predicting none, though the difference between two semiconductors under one metal did beat that. These compounds, the ordered alloys and interface energies are unchecked. So these values are this method's, and aren't known to be a real contact's.", "properties": {}}, "notes": ["every interface is clean and at 0 K; the search lets the outer 3 to 4 Å of each crystal mix, which for a reactive metal can take up most or all of the contact, as that may be only 11 Å thick", "the search is short and can miss the lowest arrangement, and the barriers have no image lowering or band bending", "the k-mesh is shifted to leave out the zone's centre, so states at a band's very edge aren't sampled; a negative barrier means that the Fermi level lies in the band, and its size is rough", "VASP supplied the band edges' small steps from the k-mesh to the true extrema, and the spin–orbit shift"], "caution": "Some of these results are doubtful; see the notes after them.", "electron_barrier_eV": 0.49, "hole_barrier_eV": 0.85, "hse06_band_gap_eV": 1.34, "interface_energy_J_per_m2": 0.74, "interface_energy_with_no_reservoir_J_per_m2": 1.51, "values_are": "means over the cells", "cells_without_a_result": 0, "barrier_standard_error_eV": 0.07, "barrier_standard_error_is": "from the 0.14 eV by which such a contact's cells usually scatter", "chemical_potentials_against_the_elements_eV": {"In": -0.38, "P": -0.38, "Nb": -1.16, "Pt": -0.58}, "cells": [{"contact_face": "(001)", "contact_strains_percent": [5.2, -0.9], "area_angstrom2": 69.7, "formula": "In32Nb18P36Pt46", "electron_barrier_eV": 0.59, "hole_barrier_eV": 0.75, "interface_energy_J_per_m2": 0.5, "rough_electron_barriers_at_the_semiconductors_upper_and_lower_faces_from_the_field_in_its_middle_eV": [0.33, 0.85], "k_mesh": [4, 4, 1], "largest_force_eV_per_angstrom": 0.05, "relaxation_settled": true, "thickest_mixed_layer_angstrom": 1.0, "contact_atoms": 64, "contact_atoms_over_3.6_angstrom_from_the_semiconductors": 36, "structure_from_the_learned_potential": {"lattice_angstrom": [[8.349, 0.0, 0.0], [0.0, 8.349, 0.0], [4.168, -3.486, 39.424]], "species": ["Nb", "Nb", "Nb", "Nb", "Nb", "Nb", "Pt", "Pt", "Pt", "Pt", "Pt", "Pt", "P", "P", "P", "P", "Pt", "Pt", "Pt", "Pt", "In", "In", "In", "In", "P", "P", "P", "P", "In", "In", "In", "In", "P", "P", "P", "P", "In", "In", "In", "In", "P", "P", "P", "P", "In", "In", "In", "In", "P", "P", "P", "P", "In", "In", "In", "In", "P", "P", "P", "P", "In", "In", "In", "In", "P", "P", "P", "P", "In", "In", "In", "In", "P", "P", "P", "P", "In", "In", "In", "In", "Pt", "P", "P", "Pt", "P", "P", "Pt", "Pt", "Pt", "Pt", "Pt", "Pt", "Pt", "Pt", "Pt", "Pt", "Nb", "Nb", "Nb", "Nb", "Nb", "Nb", "Pt", "Pt", "Pt", "Pt", "Pt", "Pt", "Pt", "Pt", "Pt", "Pt", "Pt", "Pt", "Nb", "Nb", "Nb", "Nb", "Nb", "Nb", "Pt", "Pt", "Pt", "Pt", "Pt", "Pt", "Pt", "Pt", "Pt", "Pt", "Pt", "Pt"], "cartesian_positions_angstrom": [[8.343, 5.546, -15.241], [4.167, 2.8, -15.243], [4.168, 5.556, -15.248], [8.343, 2.787, -15.247], [8.344, 0.061, -15.296], [4.171, 8.283, -15.299], [2.179, 1.384, -13.869], [6.351, 6.952, -13.868], [6.163, 1.381, -13.866], [1.993, 6.955, -13.866], [2.082, 4.168, -13.856], [6.248, 4.167, -13.857], [8.338, 3.936, -12.791], [4.164, 4.394, -12.778], [8.34, 8.009, -12.818], [4.167, 0.325, -12.818], [8.348, 1.807, -12.108], [4.173, 6.527, -12.108], [8.352, 5.99, -11.888], [4.175, 2.34, -11.878], [2.002, 2.068, -10.355], [6.35, 2.073, -10.354], [2.17, 6.266, -10.356], [6.184, 6.27, -10.358], [2.089, 4.168, -8.864], [6.264, 4.172, -8.864], [2.088, 8.342, -8.835], [6.263, 8.346, -8.836], [4.176, 4.148, -7.4], [4.175, 8.347, -7.38], [0.001, 4.201, -7.4], [-0.0, 8.349, -7.379], [4.175, 6.243, -5.903], [4.175, 2.079, -5.888], [0.0, 6.267, -5.888], [0.0, 2.104, -5.904], [6.262, 2.087, -4.428], [6.262, 6.262, -4.428], [2.087, 2.087, -4.428], [2.087, 6.262, -4.428], [6.262, 4.174, -2.952], [6.262, 0.0, -2.952], [2.087, 4.174, -2.952], [2.087, 0.0, -2.952], [0.0, 8.349, -1.476], [0.0, 4.174, -1.476], [4.174, 8.349, -1.476], [4.174, 4.174, -1.476], [0.0, 2.087, 0.0], [0.0, 6.262, 0.0], [4.174, 2.087, 0.0], [4.174, 6.262, 0.0], [2.087, 6.262, 1.476], [2.087, 2.087, 1.476], [6.262, 6.262, 1.476], [6.262, 2.087, 1.476], [2.087, 0.0, 2.952], [2.087, 4.174, 2.952], [6.262, 0.0, 2.952], [6.262, 4.174, 2.952], [4.174, 4.174, 4.428], [4.174, 8.349, 4.428], [0.0, 4.174, 4.428], [0.0, 0.0, 4.428], [4.175, 6.261, 5.913], [4.175, 2.087, 5.896], [-0.0, 6.261, 5.895], [0.001, 2.086, 5.934], [6.234, 2.09, 7.393], [6.276, 6.263, 7.374], [2.115, 2.088, 7.392], [2.071, 6.264, 7.373], [2.109, 4.189, 8.865], [6.237, 8.336, 8.864], [6.238, 4.189, 8.866], [2.111, 8.335, 8.865], [8.347, 0.203, 10.292], [-0.001, 3.977, 10.296], [4.172, 4.418, 10.397], [4.173, 8.11, 10.398], [8.339, 2.088, 12.15], [1.742, 6.266, 12.199], [6.587, 6.265, 12.201], [4.162, 6.265, 12.414], [2.268, 2.088, 12.606], [6.061, 2.088, 12.608], [4.164, 3.472, 12.869], [4.162, 0.702, 12.872], [8.338, 7.7, 12.864], [8.338, 4.827, 12.867], [6.246, 6.264, 14.468], [2.075, 6.263, 14.469], [6.393, 0.686, 14.491], [1.931, 0.686, 14.493], [1.93, 3.494, 14.491], [6.391, 3.495, 14.492], [4.162, 2.088, 15.77], [4.161, 7.682, 15.766], [4.16, 4.846, 15.765], [8.335, 4.896, 15.892], [8.335, 7.633, 15.895], [8.337, 2.088, 15.924], [6.23, 0.693, 17.214], [2.093, 0.693, 17.215], [6.23, 3.483, 17.211], [2.093, 3.483, 17.211], [6.225, 6.265, 17.204], [2.098, 6.265, 17.205], [4.162, 2.085, 18.605], [8.336, 2.084, 18.623], [4.161, 4.872, 18.589], [8.336, 4.87, 18.61], [4.161, 7.653, 18.605], [8.336, 7.652, 18.631], [2.082, 3.472, 20.002], [6.242, 3.472, 20.002], [2.078, 6.263, 20.008], [6.246, 6.264, 20.008], [2.079, 0.692, 20.02], [6.245, 0.692, 20.02], [4.162, 2.079, 21.399], [8.336, 2.089, 21.398], [4.162, 4.863, 21.351], [8.337, 4.87, 21.36], [4.162, 7.645, 21.39], [8.337, 7.655, 21.411], [2.089, 3.47, 22.797], [6.235, 3.471, 22.798], [2.065, 6.259, 22.797], [6.26, 6.26, 22.796], [2.077, 0.691, 22.807], [6.246, 0.692, 22.807]]}, "structure_relaxed_in_r2scan": {"lattice_angstrom": [[8.349, 0.0, 0.0], [0.0, 8.349, 0.0], [4.168, -3.474, 39.428]], "species": ["Nb", "Nb", "Nb", "Nb", "Nb", "Nb", "Pt", "Pt", "Pt", "Pt", "Pt", "Pt", "P", "P", "P", "P", "Pt", "Pt", "Pt", "Pt", "In", "In", "In", "In", "P", "P", "P", "P", "In", "In", "In", "In", "P", "P", "P", "P", "In", "In", "In", "In", "P", "P", "P", "P", "In", "In", "In", "In", "P", "P", "P", "P", "In", "In", "In", "In", "P", "P", "P", "P", "In", "In", "In", "In", "P", "P", "P", "P", "In", "In", "In", "In", "P", "P", "P", "P", "In", "In", "In", "In", "Pt", "P", "P", "Pt", "P", "P", "Pt", "Pt", "Pt", "Pt", "Pt", "Pt", "Pt", "Pt", "Pt", "Pt", "Nb", "Nb", "Nb", "Nb", "Nb", "Nb", "Pt", "Pt", "Pt", "Pt", "Pt", "Pt", "Pt", "Pt", "Pt", "Pt", "Pt", "Pt", "Nb", "Nb", "Nb", "Nb", "Nb", "Nb", "Pt", "Pt", "Pt", "Pt", "Pt", "Pt", "Pt", "Pt", "Pt", "Pt", "Pt", "Pt"], "cartesian_positions_angstrom": [[8.345, 5.557, -15.287], [4.17, 2.791, -15.298], [4.17, 5.548, -15.289], [8.345, 2.795, -15.294], [8.346, 0.049, -15.349], [4.171, 8.297, -15.353], [2.18, 1.388, -13.938], [6.351, 6.963, -13.928], [6.164, 1.388, -13.939], [1.994, 6.963, -13.929], [2.086, 4.173, -13.869], [6.25, 4.173, -13.869], [8.342, 3.934, -12.788], [4.168, 4.405, -12.772], [8.346, 7.981, -12.868], [4.171, 0.348, -12.88], [8.346, 1.782, -12.14], [4.172, 6.556, -12.122], [8.348, 5.987, -11.87], [4.172, 2.342, -11.876], [1.977, 2.081, -10.356], [6.367, 2.082, -10.354], [2.191, 6.26, -10.346], [6.155, 6.26, -10.348], [2.084, 4.168, -8.855], [6.263, 4.17, -8.855], [2.086, 8.348, -8.845], [6.262, 8.348, -8.845], [4.174, 4.144, -7.389], [4.174, 8.347, -7.383], [-0.0, 4.2, -7.386], [-0.0, 8.349, -7.382], [4.174, 6.246, -5.907], [4.174, 2.075, -5.89], [-0.0, 6.272, -5.889], [-0.0, 2.1, -5.905], [6.262, 2.087, -4.428], [6.262, 6.262, -4.428], [2.087, 2.087, -4.428], [2.087, 6.262, -4.428], [6.262, 4.174, -2.952], [6.262, 0.0, -2.952], [2.087, 4.174, -2.952], [2.087, 0.0, -2.952], [0.0, 8.349, -1.476], [0.0, 4.174, -1.476], [4.174, 8.349, -1.476], [4.174, 4.174, -1.476], [0.0, 2.087, 0.0], [0.0, 6.262, 0.0], [4.174, 2.087, 0.0], [4.174, 6.262, 0.0], [2.087, 6.262, 1.476], [2.087, 2.087, 1.476], [6.262, 6.262, 1.476], [6.262, 2.087, 1.476], [2.087, 0.0, 2.952], [2.087, 4.174, 2.952], [6.262, 0.0, 2.952], [6.262, 4.174, 2.952], [4.174, 4.174, 4.428], [4.174, 8.349, 4.428], [0.0, 4.174, 4.428], [0.0, 0.0, 4.428], [4.173, 6.262, 5.922], [4.173, 2.088, 5.904], [-0.002, 6.262, 5.907], [-0.002, 2.088, 5.933], [6.239, 2.09, 7.398], [6.274, 6.265, 7.389], [2.107, 2.09, 7.397], [2.071, 6.265, 7.389], [2.09, 4.183, 8.887], [6.254, 8.348, 8.888], [6.254, 4.183, 8.887], [2.088, 8.348, 8.888], [8.346, 0.206, 10.364], [-0.003, 3.981, 10.361], [4.171, 4.445, 10.377], [4.171, 8.093, 10.378], [8.34, 2.095, 12.255], [1.73, 6.272, 12.155], [6.601, 6.272, 12.156], [4.166, 6.269, 12.399], [2.279, 2.094, 12.625], [6.051, 2.094, 12.624], [4.165, 3.463, 12.84], [4.165, 0.724, 12.842], [8.34, 7.707, 12.958], [8.34, 4.834, 12.95], [6.281, 6.27, 14.44], [2.049, 6.27, 14.44], [6.368, 0.696, 14.498], [1.962, 0.696, 14.498], [1.96, 3.495, 14.494], [6.37, 3.495, 14.493], [4.165, 2.096, 15.845], [4.165, 7.671, 15.682], [4.165, 4.868, 15.677], [8.34, 4.878, 15.885], [8.339, 7.662, 15.892], [8.339, 2.094, 15.941], [6.226, 0.709, 17.206], [2.103, 0.709, 17.206], [6.227, 3.477, 17.201], [2.102, 3.477, 17.201], [6.213, 6.272, 17.18], [2.116, 6.272, 17.179], [4.165, 2.093, 18.614], [8.339, 2.089, 18.618], [4.165, 4.878, 18.562], [8.339, 4.881, 18.592], [4.165, 7.663, 18.584], [8.339, 7.655, 18.618], [2.084, 3.488, 19.984], [6.245, 3.488, 19.984], [2.084, 6.268, 19.969], [6.244, 6.268, 19.969], [2.084, 0.698, 19.996], [6.245, 0.698, 19.996], [4.164, 2.084, 21.393], [8.339, 2.088, 21.382], [4.164, 4.872, 21.329], [8.339, 4.875, 21.341], [4.164, 7.666, 21.364], [8.339, 7.671, 21.39], [2.083, 3.476, 22.756], [6.245, 3.476, 22.755], [2.075, 6.271, 22.746], [6.254, 6.271, 22.746], [2.079, 0.701, 22.777], [6.249, 0.701, 22.777]]}}, {"contact_face": "(103)", "contact_strains_percent": [-0.9, -1.4], "area_angstrom2": 69.7, "formula": "In32Nb19P35Pt43", "electron_barrier_eV": 0.47, "hole_barrier_eV": 0.86, "interface_energy_J_per_m2": 0.86, "k_mesh": [4, 4, 1], "largest_force_eV_per_angstrom": 0.092, "relaxation_settled": true, "thickest_mixed_layer_angstrom": 1.2, "contact_atoms": 62, "contact_atoms_over_3.6_angstrom_from_the_semiconductors": 33, "structure_from_the_learned_potential": {"lattice_angstrom": [[8.349, 0.0, 0.0], [0.0, 8.349, 0.0], [-0.687, -2.354, 38.423]], "species": ["Pt", "Pt", "Pt", "Nb", "Pt", "Nb", "Nb", "Pt", "Pt", "Nb", "P", "Pt", "Pt", "Pt", "P", "Pt", "Pt", "Pt", "Pt", "P", "P", "In", "In", "In", "In", "P", "P", "P", "P", "In", "In", "In", "In", "P", "P", "P", "P", "In", "In", "In", "In", "P", "P", "P", "P", "In", "In", "In", "In", "P", "P", "P", "P", "In", "In", "In", "In", "P", "P", "P", "P", "In", "In", "In", "In", "P", "P", "P", "P", "In", "In", "In", "In", "P", "P", "P", "P", "In", "In", "In", "In", "P", "P", "Pt", "Pt", "Pt", "Pt", "Nb", "Nb", "Pt", "Pt", "Nb", "P", "Nb", "Pt", "Pt", "Pt", "Nb", "Nb", "Pt", "Pt", "Pt", "Pt", "Pt", "Pt", "Nb", "Nb", "Nb", "Pt", "Pt", "Pt", "Pt", "Pt", "Pt", "Nb", "Nb", "Nb", "Pt", "Pt", "Pt", "Pt", "Pt", "Pt", "Nb", "Nb", "Nb", "Pt", "Pt", "Pt"], "cartesian_positions_angstrom": [[8.358, 5.755, -15.196], [5.668, 8.384, -15.214], [8.287, 2.911, -15.106], [0.075, 0.139, -15.117], [2.862, 0.067, -15.021], [5.521, 2.798, -15.069], [2.769, 5.636, -15.028], [5.538, 5.572, -15.049], [2.89, 2.911, -14.995], [6.963, 6.827, -13.157], [4.535, 0.014, -13.184], [1.419, 7.195, -13.088], [6.861, 1.259, -13.077], [1.305, 1.574, -12.991], [2.934, 4.226, -12.9], [0.549, 4.448, -12.805], [6.201, 4.034, -12.781], [4.27, 6.136, -12.47], [3.999, 2.187, -12.435], [8.097, 2.639, -11.656], [0.175, 6.226, -11.33], [5.73, 2.11, -10.361], [2.272, 1.979, -10.362], [5.967, 6.227, -10.323], [2.59, 6.284, -10.305], [6.194, 0.021, -8.899], [2.158, 4.124, -8.9], [6.201, 4.161, -8.842], [2.148, 8.322, -8.806], [4.153, 4.164, -7.33], [4.195, 8.366, -7.31], [0.028, 4.168, -7.464], [-0.027, 8.342, -7.436], [4.175, 6.259, -5.88], [4.181, 2.093, -5.859], [-0.005, 6.25, -5.946], [0.002, 2.086, -5.944], [6.262, 2.087, -4.428], [6.262, 6.262, -4.428], [2.087, 2.087, -4.428], [2.087, 6.262, -4.428], [6.262, 4.174, -2.952], [6.262, 0.0, -2.952], [2.087, 4.174, -2.952], [2.087, 0.0, -2.952], [0.0, 8.349, -1.476], [0.0, 4.174, -1.476], [4.174, 8.349, -1.476], [4.174, 4.174, -1.476], [0.0, 2.087, 0.0], [0.0, 6.262, 0.0], [4.174, 2.087, 0.0], [4.174, 6.262, 0.0], [2.087, 6.262, 1.476], [2.087, 2.087, 1.476], [6.262, 6.262, 1.476], [6.262, 2.087, 1.476], [2.087, 0.0, 2.952], [2.087, 4.174, 2.952], [6.262, 0.0, 2.952], [6.262, 4.174, 2.952], [4.174, 4.174, 4.428], [4.174, 8.349, 4.428], [0.0, 4.174, 4.428], [0.0, 0.0, 4.428], [4.165, 6.264, 5.945], [4.194, 2.083, 5.884], [-0.012, 6.266, 5.925], [0.003, 2.082, 5.876], [6.278, 2.05, 7.355], [6.261, 6.282, 7.437], [2.095, 2.085, 7.318], [2.061, 6.282, 7.426], [6.297, 4.131, 8.817], [2.046, 0.062, 8.857], [2.064, 4.132, 8.851], [6.247, 0.026, 8.917], [4.167, 3.9, 10.252], [8.354, 3.808, 10.346], [4.106, 0.323, 10.354], [8.348, 0.367, 10.416], [4.615, 6.16, 11.579], [0.083, 6.18, 11.632], [4.473, 2.216, 12.279], [7.718, 2.156, 12.396], [6.542, 7.03, 12.69], [0.983, 7.857, 12.986], [1.963, 2.132, 12.979], [6.235, 4.411, 13.17], [3.49, 4.707, 13.165], [0.709, 4.597, 13.187], [3.711, 7.682, 13.262], [5.972, 0.87, 13.341], [7.808, 0.579, 15.123], [4.916, 6.064, 15.133], [2.173, 0.62, 15.159], [7.626, 3.248, 15.133], [2.118, 6.152, 15.132], [4.866, 3.26, 15.209], [7.695, 6.137, 15.158], [2.144, 3.373, 15.228], [4.923, 0.483, 15.39], [0.707, 7.502, 17.182], [3.492, 4.73, 17.203], [6.337, 1.891, 17.224], [3.547, 1.971, 17.247], [6.313, 7.454, 17.251], [0.721, 4.754, 17.201], [6.306, 4.692, 17.216], [0.764, 1.954, 17.232], [3.494, 7.504, 17.267], [7.692, 6.091, 19.236], [2.127, 3.313, 19.242], [4.902, 0.53, 19.245], [2.119, 0.526, 19.277], [4.906, 6.104, 19.262], [7.726, 3.315, 19.265], [4.933, 3.321, 19.274], [7.726, 0.554, 19.288], [2.128, 6.124, 19.28], [6.32, 4.711, 21.228], [0.75, 1.924, 21.32], [3.493, 7.482, 21.29], [0.732, 7.512, 21.334], [3.54, 4.701, 21.26], [6.309, 1.948, 21.28], [3.528, 1.93, 21.336], [6.31, 7.535, 21.296], [0.8, 4.755, 21.32]]}, "structure_relaxed_in_r2scan": {"lattice_angstrom": [[8.349, 0.0, 0.0], [0.0, 8.349, 0.0], [-0.624, -2.345, 38.435]], "species": ["Pt", "Pt", "Pt", "Nb", "Pt", "Nb", "Nb", "Pt", "Pt", "Nb", "P", "Pt", "Pt", "Pt", "P", "Pt", "Pt", "Pt", "Pt", "P", "P", "In", "In", "In", "In", "P", "P", "P", "P", "In", "In", "In", "In", "P", "P", "P", "P", "In", "In", "In", "In", "P", "P", "P", "P", "In", "In", "In", "In", "P", "P", "P", "P", "In", "In", "In", "In", "P", "P", "P", "P", "In", "In", "In", "In", "P", "P", "P", "P", "In", "In", "In", "In", "P", "P", "P", "P", "In", "In", "In", "In", "P", "P", "Pt", "Pt", "Pt", "Pt", "Nb", "Nb", "Pt", "Pt", "Nb", "P", "Nb", "Pt", "Pt", "Pt", "Nb", "Nb", "Pt", "Pt", "Pt", "Pt", "Pt", "Pt", "Nb", "Nb", "Nb", "Pt", "Pt", "Pt", "Pt", "Pt", "Pt", "Nb", "Nb", "Nb", "Pt", "Pt", "Pt", "Pt", "Pt", "Pt", "Nb", "Nb", "Nb", "Pt", "Pt", "Pt"], "cartesian_positions_angstrom": [[8.337, 5.742, -15.203], [5.666, 8.407, -15.22], [8.286, 2.903, -15.11], [0.047, 0.114, -15.101], [2.878, 0.063, -15.024], [5.503, 2.837, -15.086], [2.765, 5.676, -15.071], [5.564, 5.589, -15.066], [2.879, 2.943, -15.029], [6.953, 6.881, -13.144], [4.558, -0.008, -13.191], [1.417, 7.193, -13.133], [6.866, 1.34, -13.094], [1.277, 1.539, -12.987], [3.025, 4.218, -12.926], [0.69, 4.41, -12.834], [6.288, 4.098, -12.836], [4.303, 6.113, -12.472], [3.986, 2.142, -12.484], [8.089, 2.676, -11.637], [0.201, 6.196, -11.375], [5.727, 2.122, -10.402], [2.294, 1.994, -10.364], [6.016, 6.2, -10.325], [2.59, 6.292, -10.328], [6.194, 0.026, -8.927], [2.154, 4.14, -8.906], [6.182, 4.14, -8.835], [2.14, 8.327, -8.818], [4.139, 4.168, -7.318], [4.198, 8.372, -7.33], [0.023, 4.162, -7.462], [-0.034, 8.346, -7.443], [4.172, 6.271, -5.883], [4.178, 2.09, -5.861], [-0.009, 6.251, -5.948], [0.001, 2.084, -5.939], [6.262, 2.087, -4.428], [6.262, 6.262, -4.428], [2.087, 2.087, -4.428], [2.087, 6.262, -4.428], [6.262, 4.174, -2.952], [6.262, 0.0, -2.952], [2.087, 4.174, -2.952], [2.087, 0.0, -2.952], [0.0, 8.349, -1.476], [0.0, 4.174, -1.476], [4.174, 8.349, -1.476], [4.174, 4.174, -1.476], [0.0, 2.087, 0.0], [0.0, 6.262, 0.0], [4.174, 2.087, 0.0], [4.174, 6.262, 0.0], [2.087, 6.262, 1.476], [2.087, 2.087, 1.476], [6.262, 6.262, 1.476], [6.262, 2.087, 1.476], [2.087, 0.0, 2.952], [2.087, 4.174, 2.952], [6.262, 0.0, 2.952], [6.262, 4.174, 2.952], [4.174, 4.174, 4.428], [4.174, 8.349, 4.428], [0.0, 4.174, 4.428], [0.0, 0.0, 4.428], [4.139, 6.265, 5.939], [4.156, 2.081, 5.89], [-0.045, 6.268, 5.91], [-0.015, 2.082, 5.879], [6.248, 2.03, 7.343], [6.233, 6.283, 7.429], [2.063, 2.08, 7.349], [2.022, 6.281, 7.407], [6.229, 4.115, 8.787], [1.975, 0.036, 8.878], [1.989, 4.156, 8.859], [6.202, 0.02, 8.932], [4.112, 3.944, 10.236], [8.259, 3.803, 10.341], [4.039, 0.295, 10.362], [8.285, 0.319, 10.466], [4.693, 6.168, 11.624], [-0.005, 6.075, 11.726], [4.398, 2.226, 12.216], [7.751, 2.158, 12.412], [6.582, 7.245, 12.786], [0.978, 7.812, 13.027], [1.976, 2.078, 12.988], [6.367, 4.551, 13.111], [3.546, 4.738, 13.198], [0.829, 4.574, 13.268], [3.705, 7.647, 13.291], [5.914, 1.058, 13.406], [7.799, 0.541, 15.143], [4.936, 6.052, 15.21], [2.162, 0.595, 15.182], [7.68, 3.23, 15.154], [2.165, 6.133, 15.163], [4.968, 3.286, 15.207], [7.701, 6.09, 15.166], [2.257, 3.328, 15.243], [4.918, 0.476, 15.396], [0.722, 7.48, 17.206], [3.523, 4.707, 17.243], [6.366, 1.896, 17.234], [3.574, 1.942, 17.284], [6.338, 7.448, 17.247], [0.764, 4.742, 17.187], [6.34, 4.68, 17.228], [0.79, 1.942, 17.228], [3.525, 7.495, 17.278], [7.718, 6.088, 19.25], [2.162, 3.304, 19.261], [4.951, 0.528, 19.253], [2.164, 0.541, 19.277], [4.943, 6.112, 19.28], [7.764, 3.318, 19.277], [4.982, 3.321, 19.276], [7.773, 0.553, 19.291], [2.16, 6.121, 19.279], [6.378, 4.726, 21.219], [0.804, 1.943, 21.329], [3.548, 7.5, 21.304], [0.777, 7.523, 21.325], [3.597, 4.724, 21.27], [6.36, 1.952, 21.3], [3.582, 1.96, 21.319], [6.369, 7.551, 21.296], [0.85, 4.771, 21.316]]}}, {"contact_face": "(001)", "contact_strains_percent": [5.1, -0.9], "area_angstrom2": 69.7, "formula": "In33Nb18P38Pt47", "electron_barrier_eV": 0.42, "hole_barrier_eV": 0.92, "interface_energy_J_per_m2": 0.8, "rough_electron_barriers_at_the_semiconductors_upper_and_lower_faces_from_the_field_in_its_middle_eV": [0.36, 0.48], "k_mesh": [4, 2, 1], "largest_force_eV_per_angstrom": 0.098, "relaxation_settled": true, "thickest_mixed_layer_angstrom": 1.7, "contact_atoms": 65, "contact_atoms_over_3.6_angstrom_from_the_semiconductors": 39, "structure_from_the_learned_potential": {"lattice_angstrom": [[4.174, 4.174, 0.0], [-8.349, 8.349, 0.0], [-1.079, 1.879, 40.599]], "species": ["Nb", "Nb", "Nb", "Nb", "Nb", "Nb", "Pt", "Pt", "Pt", "Pt", "Pt", "Pt", "Pt", "Pt", "In", "P", "P", "P", "P", "Pt", "Pt", "Pt", "In", "In", "In", "In", "P", "P", "P", "P", "In", "In", "In", "In", "P", "P", "P", "P", "In", "In", "In", "In", "P", "P", "P", "P", "In", "In", "In", "In", "P", "P", "P", "P", "In", "In", "In", "In", "P", "P", "P", "P", "In", "In", "In", "In", "P", "P", "P", "P", "In", "In", "In", "In", "P", "P", "P", "P", "In", "In", "In", "In", "P", "Pt", "Pt", "Pt", "P", "P", "P", "P", "Pt", "Pt", "Pt", "P", "Pt", "Pt", "Pt", "Pt", "Pt", "Pt", "Nb", "Nb", "Nb", "Nb", "Nb", "Nb", "Pt", "Pt", "Pt", "Pt", "Pt", "Pt", "Pt", "Pt", "Pt", "Pt", "Pt", "Pt", "Nb", "Nb", "Nb", "Nb", "Nb", "Nb", "Pt", "Pt", "Pt", "Pt", "Pt", "Pt", "Pt", "Pt", "Pt", "Pt", "Pt", "Pt"], "cartesian_positions_angstrom": [[2.087, 4.155, -16.015], [-0.001, 2.068, -15.983], [-3.492, 9.74, -15.866], [-0.687, 6.918, -15.866], [-5.558, 7.636, -15.88], [-2.794, 4.848, -15.883], [-8.007, 8.04, -14.534], [-0.336, 4.442, -14.534], [1.804, 6.489, -14.507], [-5.972, 10.17, -14.506], [-3.127, 7.351, -14.419], [-1.045, 9.303, -14.416], [-5.593, 7.725, -13.078], [-2.75, 4.766, -13.089], [2.089, 4.157, -12.96], [-7.672, 8.182, -12.228], [-0.68, 4.313, -12.229], [-3.509, 7.938, -12.2], [-0.656, 8.736, -12.194], [0.139, 6.48, -12.126], [-4.313, 10.188, -12.122], [-0.006, 2.072, -12.109], [-2.025, 6.373, -10.455], [-2.149, 10.313, -10.452], [-6.305, 10.399, -10.311], [-2.054, 2.112, -10.309], [-2.104, 4.265, -8.899], [-6.244, 8.249, -8.898], [2.089, 4.169, -8.841], [-2.085, 8.344, -8.785], [4.198, 4.153, -7.395], [-0.022, 4.195, -7.396], [0.023, 8.366, -7.372], [-4.196, 8.332, -7.373], [0.001, 2.086, -5.93], [0.006, 6.269, -5.907], [-4.173, 6.261, -5.889], [-4.178, 10.426, -5.907], [-2.087, 10.436, -4.428], [-6.262, 10.436, -4.428], [2.087, 6.262, -4.428], [-2.087, 6.262, -4.428], [-6.262, 8.349, -2.952], [2.087, 4.174, -2.952], [-2.087, 4.174, -2.952], [-2.087, 8.349, -2.952], [0.0, 8.349, -1.476], [-4.174, 8.349, -1.476], [4.174, 4.174, -1.476], [0.0, 4.174, -1.476], [-4.174, 6.262, 0.0], [-4.174, 10.436, 0.0], [0.0, 2.087, 0.0], [0.0, 6.262, 0.0], [2.087, 6.262, 1.476], [-2.087, 6.262, 1.476], [-2.087, 10.436, 1.476], [2.087, 2.087, 1.476], [-2.087, 4.174, 2.952], [-2.087, 8.349, 2.952], [-6.262, 8.349, 2.952], [2.087, 4.174, 2.952], [4.174, 4.174, 4.428], [0.0, 4.174, 4.428], [0.0, 8.349, 4.428], [-4.174, 8.349, 4.428], [-0.005, 2.078, 5.917], [-0.034, 6.272, 5.881], [-4.18, 6.268, 5.928], [-4.124, 10.425, 5.916], [-2.068, 10.376, 7.45], [2.125, 2.056, 7.338], [2.033, 6.311, 7.34], [-2.084, 6.328, 7.396], [2.009, 4.174, 8.754], [-2.211, 4.235, 8.811], [-6.179, 8.33, 8.87], [-1.998, 8.323, 9.02], [-0.032, 0.3, 10.085], [-0.113, 3.969, 10.186], [-4.123, 7.984, 10.427], [0.088, 8.291, 10.659], [1.424, 6.389, 11.988], [-0.369, 2.044, 12.01], [-4.027, 6.144, 12.38], [-4.384, 11.758, 12.505], [-1.807, 6.578, 12.572], [-4.275, 9.466, 12.619], [-6.258, 6.981, 12.71], [1.663, 3.174, 12.686], [-0.152, 4.845, 12.819], [-1.944, 8.798, 13.412], [-6.573, 9.317, 13.498], [-1.893, 3.296, 13.715], [-3.622, 4.446, 14.837], [-0.705, 1.515, 14.874], [-1.479, 6.411, 14.883], [1.424, 3.593, 14.927], [-4.226, 9.158, 14.971], [-6.273, 7.005, 15.009], [1.002, 6.05, 16.238], [-1.086, 3.959, 16.256], [-6.646, 9.493, 16.329], [-1.793, 8.787, 16.327], [-4.554, 11.601, 16.342], [-3.878, 6.726, 16.36], [-4.215, 9.164, 17.699], [-1.425, 6.374, 17.653], [1.351, 3.609, 17.656], [-6.302, 7.071, 17.721], [-3.511, 4.292, 17.635], [-0.736, 1.512, 17.642], [-3.857, 6.726, 19.115], [-1.081, 3.943, 19.087], [-6.653, 9.522, 19.124], [-1.769, 8.811, 19.134], [1.006, 6.04, 19.068], [-4.567, 11.607, 19.119], [-3.519, 4.298, 20.486], [-0.729, 1.508, 20.481], [-6.302, 7.078, 20.526], [-1.43, 6.384, 20.486], [1.354, 3.597, 20.494], [-4.21, 9.166, 20.518], [-3.878, 6.748, 21.891], [-1.08, 3.946, 21.873], [-6.628, 9.495, 21.895], [-1.785, 8.832, 21.922], [1.009, 6.034, 21.856], [-4.548, 11.585, 21.916], [-3.519, 4.322, 23.323], [-0.714, 1.508, 23.312], [-6.302, 7.086, 23.403], [-1.442, 6.39, 23.312], [1.363, 3.576, 23.324], [-4.204, 9.162, 23.401]]}, "structure_relaxed_in_r2scan": {"lattice_angstrom": [[4.174, 4.174, 0.0], [-8.349, 8.349, 0.0], [-1.08, 1.87, 40.61]], "species": ["Nb", "Nb", "Nb", "Nb", "Nb", "Nb", "Pt", "Pt", "Pt", "Pt", "Pt", "Pt", "Pt", "Pt", "In", "P", "P", "P", "P", "Pt", "Pt", "Pt", "In", "In", "In", "In", "P", "P", "P", "P", "In", "In", "In", "In", "P", "P", "P", "P", "In", "In", "In", "In", "P", "P", "P", "P", "In", "In", "In", "In", "P", "P", "P", "P", "In", "In", "In", "In", "P", "P", "P", "P", "In", "In", "In", "In", "P", "P", "P", "P", "In", "In", "In", "In", "P", "P", "P", "P", "In", "In", "In", "In", "P", "Pt", "Pt", "Pt", "P", "P", "P", "P", "Pt", "Pt", "Pt", "P", "Pt", "Pt", "Pt", "Pt", "Pt", "Pt", "Nb", "Nb", "Nb", "Nb", "Nb", "Nb", "Pt", "Pt", "Pt", "Pt", "Pt", "Pt", "Pt", "Pt", "Pt", "Pt", "Pt", "Pt", "Nb", "Nb", "Nb", "Nb", "Nb", "Nb", "Pt", "Pt", "Pt", "Pt", "Pt", "Pt", "Pt", "Pt", "Pt", "Pt", "Pt", "Pt"], "cartesian_positions_angstrom": [[2.085, 4.156, -16.025], [0.002, 2.067, -16.008], [-3.481, 9.735, -15.896], [-0.691, 6.927, -15.895], [-5.553, 7.634, -15.896], [-2.793, 4.858, -15.896], [-7.982, 8.066, -14.568], [-0.364, 4.42, -14.567], [1.802, 6.496, -14.518], [-5.971, 10.165, -14.52], [-3.142, 7.384, -14.443], [-1.027, 9.283, -14.444], [-5.585, 7.717, -13.071], [-2.762, 4.775, -13.076], [2.089, 4.154, -13.001], [-7.685, 8.177, -12.277], [-0.662, 4.325, -12.277], [-3.475, 7.94, -12.212], [-0.697, 8.738, -12.211], [0.21, 6.461, -12.108], [-4.384, 10.214, -12.108], [0.002, 2.078, -12.029], [-2.019, 6.358, -10.494], [-2.154, 10.331, -10.494], [-6.314, 10.403, -10.259], [-2.032, 2.111, -10.26], [-2.112, 4.272, -8.888], [-6.237, 8.244, -8.887], [2.088, 4.171, -8.806], [-2.087, 8.346, -8.826], [4.212, 4.146, -7.376], [-0.037, 4.201, -7.377], [0.004, 8.371, -7.378], [-4.178, 8.325, -7.378], [-0.0, 2.087, -5.921], [0.003, 6.282, -5.9], [-4.174, 6.261, -5.884], [-4.178, 10.414, -5.9], [-2.087, 10.436, -4.428], [-6.262, 10.436, -4.428], [2.087, 6.262, -4.428], [-2.087, 6.262, -4.428], [-6.262, 8.349, -2.952], [2.087, 4.174, -2.952], [-2.087, 4.174, -2.952], [-2.087, 8.349, -2.952], [0.0, 8.349, -1.476], [-4.174, 8.349, -1.476], [4.174, 4.174, -1.476], [0.0, 4.174, -1.476], [-4.174, 6.262, 0.0], [-4.174, 10.436, 0.0], [0.0, 2.087, 0.0], [0.0, 6.262, 0.0], [2.087, 6.262, 1.476], [-2.087, 6.262, 1.476], [-2.087, 10.436, 1.476], [2.087, 2.087, 1.476], [-2.087, 4.174, 2.952], [-2.087, 8.349, 2.952], [-6.262, 8.349, 2.952], [2.087, 4.174, 2.952], [4.174, 4.174, 4.428], [0.0, 4.174, 4.428], [0.0, 8.349, 4.428], [-4.174, 8.349, 4.428], [0.0, 2.08, 5.902], [-0.04, 6.274, 5.876], [-4.183, 6.271, 5.919], [-4.116, 10.429, 5.909], [-2.064, 10.391, 7.457], [2.13, 2.053, 7.327], [2.04, 6.308, 7.32], [-2.091, 6.355, 7.393], [2.019, 4.179, 8.731], [-2.19, 4.238, 8.768], [-6.18, 8.35, 8.873], [-1.99, 8.34, 9.037], [-0.04, 0.303, 10.098], [-0.097, 3.978, 10.146], [-4.131, 8.021, 10.448], [0.15, 8.34, 10.62], [1.414, 6.444, 12.005], [-0.375, 2.105, 11.998], [-4.062, 6.166, 12.359], [-4.4, 11.765, 12.505], [-1.854, 6.551, 12.63], [-4.355, 9.483, 12.653], [-6.302, 6.935, 12.712], [1.655, 3.184, 12.707], [-0.163, 4.877, 12.772], [-1.895, 8.765, 13.446], [-6.617, 9.3, 13.535], [-1.844, 3.308, 13.687], [-3.578, 4.383, 14.913], [-0.712, 1.55, 14.904], [-1.488, 6.425, 14.931], [1.418, 3.571, 14.955], [-4.219, 9.153, 14.961], [-6.277, 6.98, 14.998], [1.008, 6.017, 16.268], [-1.072, 3.952, 16.278], [-6.63, 9.485, 16.326], [-1.79, 8.765, 16.326], [-4.55, 11.613, 16.344], [-3.875, 6.703, 16.368], [-4.212, 9.152, 17.696], [-1.437, 6.36, 17.675], [1.362, 3.591, 17.677], [-6.301, 7.061, 17.712], [-3.519, 4.29, 17.686], [-0.731, 1.5, 17.667], [-3.864, 6.721, 19.106], [-1.07, 3.939, 19.087], [-6.644, 9.497, 19.126], [-1.78, 8.802, 19.143], [0.998, 6.016, 19.082], [-4.556, 11.596, 19.11], [-3.522, 4.286, 20.497], [-0.727, 1.496, 20.482], [-6.303, 7.073, 20.526], [-1.434, 6.378, 20.495], [1.361, 3.58, 20.507], [-4.206, 9.158, 20.52], [-3.868, 6.745, 21.895], [-1.074, 3.937, 21.878], [-6.641, 9.488, 21.905], [-1.783, 8.818, 21.933], [1.005, 6.029, 21.86], [-4.548, 11.577, 21.921], [-3.52, 4.313, 23.304], [-0.731, 1.496, 23.305], [-6.303, 7.081, 23.383], [-1.43, 6.382, 23.306], [1.364, 3.57, 23.304], [-4.204, 9.147, 23.384]]}}, {"contact_face": "(001)", "contact_strains_percent": [5.1, -0.9], "area_angstrom2": 104.6, "formula": "In48Nb27P56Pt67", "electron_barrier_eV": 0.47, "hole_barrier_eV": 0.87, "interface_energy_J_per_m2": 0.82, "k_mesh": [4, 2, 1], "largest_force_eV_per_angstrom": 0.045, "relaxation_settled": true, "thickest_mixed_layer_angstrom": 1.1, "contact_atoms": 94, "contact_atoms_over_3.6_angstrom_from_the_semiconductors": 53, "structure_from_the_learned_potential": {"lattice_angstrom": [[8.349, 0.0, 0.0], [0.0, 12.523, 0.0], [-2.755, -4.0, 39.711]], "species": ["Nb", "Nb", "Nb", "Nb", "Nb", "Nb", "Nb", "Nb", "Nb", "Pt", "Pt", "Pt", "Pt", "Pt", "Pt", "Pt", "Pt", "P", "Pt", "P", "P", "P", "Pt", "Pt", "Pt", "Pt", "P", "Pt", "P", "P", "In", "In", "In", "In", "In", "In", "P", "P", "P", "P", "P", "P", "In", "In", "In", "In", "In", "In", "P", "P", "P", "P", "P", "P", "In", "In", "In", "In", "In", "In", "P", "P", "P", "P", "P", "P", "In", "In", "In", "In", "In", "In", "P", "P", "P", "P", "P", "P", "In", "In", "In", "In", "In", "In", "P", "P", "P", "P", "P", "P", "In", "In", "In", "In", "In", "In", "P", "P", "P", "P", "P", "P", "In", "In", "In", "In", "In", "In", "P", "P", "P", "P", "P", "P", "In", "In", "In", "In", "In", "In", "P", "Pt", "P", "P", "Pt", "Pt", "P", "P", "P", "Pt", "Pt", "Pt", "Pt", "Pt", "P", "Pt", "Pt", "Pt", "Pt", "Pt", "Pt", "Pt", "Pt", "Pt", "Nb", "Nb", "Nb", "Nb", "Nb", "Nb", "Nb", "Nb", "Nb", "Pt", "Pt", "Pt", "Pt", "Pt", "Pt", "Pt", "Pt", "Pt", "Pt", "Pt", "Pt", "Pt", "Pt", "Pt", "Pt", "Pt", "Pt", "Nb", "Nb", "Nb", "Nb", "Nb", "Nb", "Nb", "Nb", "Nb", "Pt", "Pt", "Pt", "Pt", "Pt", "Pt", "Pt", "Pt", "Pt", "Pt", "Pt", "Pt", "Pt", "Pt", "Pt", "Pt", "Pt", "Pt"], "cartesian_positions_angstrom": [[1.87, 3.416, -15.551], [6.537, 1.999, -15.491], [0.859, 6.224, -15.487], [3.72, 10.444, -15.476], [8.284, 8.994, -15.483], [2.756, 0.7, -15.522], [7.443, 11.691, -15.515], [5.562, 4.806, -15.492], [4.587, 7.576, -15.485], [8.003, 4.076, -14.153], [6.883, 6.917, -14.113], [1.509, 11.059, -14.136], [4.185, 2.794, -14.081], [3.151, 5.601, -14.046], [5.96, 9.631, -14.072], [2.176, 8.258, -14.051], [5.166, 12.521, -13.989], [7.439, 12.402, -13.134], [1.617, 2.07, -13.1], [2.935, 0.114, -13.074], [4.222, 8.496, -12.914], [0.186, 8.073, -12.8], [6.725, 2.085, -12.6], [5.591, 4.959, -12.569], [8.013, 10.269, -12.287], [3.788, 10.623, -12.248], [4.007, 6.487, -12.01], [0.131, 5.863, -12.047], [0.172, 3.495, -11.896], [4.648, 3.001, -11.834], [5.941, 10.391, -10.615], [1.73, 10.462, -10.563], [2.264, 2.2, -10.423], [6.514, 6.163, -10.283], [1.965, 6.319, -10.266], [6.41, 2.007, -9.96], [2.036, 0.045, -8.995], [6.196, 8.342, -8.975], [2.03, 8.457, -8.9], [6.224, 12.331, -8.83], [2.226, 4.209, -8.808], [6.368, 4.162, -8.669], [4.091, 12.495, -7.423], [4.24, 4.178, -7.279], [4.138, 8.351, -7.45], [0.016, 12.508, -7.404], [0.147, 4.177, -7.297], [-0.066, 8.375, -7.448], [4.173, 2.043, -5.9], [4.174, 6.301, -5.895], [4.163, 10.421, -5.926], [0.011, 2.059, -5.896], [0.008, 6.305, -5.908], [-0.003, 10.43, -5.917], [6.262, 10.436, -4.428], [6.262, 2.087, -4.428], [6.262, 6.262, -4.428], [2.087, 10.436, -4.428], [2.087, 2.087, -4.428], [2.087, 6.262, -4.428], [6.262, 0.0, -2.952], [6.262, 4.174, -2.952], [6.262, 8.349, -2.952], [2.087, 0.0, -2.952], [2.087, 4.174, -2.952], [2.087, 8.349, -2.952], [0.0, 8.349, -1.476], [0.0, 12.524, -1.476], [0.0, 4.174, -1.476], [4.174, 8.349, -1.476], [4.174, 12.524, -1.476], [4.174, 4.174, -1.476], [0.0, 10.436, 0.0], [0.0, 2.087, 0.0], [0.0, 6.262, 0.0], [4.174, 10.436, 0.0], [4.174, 2.087, 0.0], [4.174, 6.262, 0.0], [2.087, 6.262, 1.476], [2.087, 10.436, 1.476], [2.087, 2.087, 1.476], [6.262, 6.262, 1.476], [6.262, 10.436, 1.476], [6.262, 2.087, 1.476], [2.087, 8.349, 2.952], [2.087, 0.0, 2.952], [2.087, 4.174, 2.952], [6.262, 8.349, 2.952], [6.262, 0.0, 2.952], [6.262, 4.174, 2.952], [4.174, 4.174, 4.428], [4.174, 8.349, 4.428], [4.174, 12.524, 4.428], [0.0, 4.174, 4.428], [0.0, 8.349, 4.428], [0.0, 0.0, 4.428], [4.23, 6.259, 5.884], [4.161, 10.434, 5.931], [4.196, 2.08, 5.887], [0.02, 6.27, 5.917], [-0.048, 10.437, 5.924], [-0.033, 2.088, 5.908], [6.237, 2.07, 7.416], [6.282, 6.272, 7.406], [6.234, 10.413, 7.453], [2.093, 2.09, 7.304], [2.15, 6.304, 7.335], [2.044, 10.394, 7.382], [2.263, 4.178, 8.749], [1.953, 0.028, 8.773], [6.359, 4.15, 8.868], [2.172, 8.328, 8.885], [6.22, 8.329, 8.947], [6.095, 0.015, 8.958], [0.067, 7.84, 10.238], [0.21, 4.183, 10.22], [4.252, 4.509, 10.356], [8.265, 0.002, 10.32], [3.92, 0.025, 10.403], [4.143, 8.705, 10.605], [0.277, 2.049, 12.092], [0.587, 5.904, 12.168], [4.17, 2.572, 12.162], [0.891, 10.636, 12.147], [3.292, 10.733, 12.224], [4.894, 6.286, 12.261], [6.796, 4.944, 12.536], [6.232, 8.214, 12.519], [2.628, 6.943, 12.585], [2.729, 0.922, 12.789], [0.121, 8.584, 12.823], [6.434, 2.567, 12.899], [1.884, 3.576, 12.918], [7.446, 12.112, 12.926], [5.365, 11.181, 13.043], [2.426, 8.47, 14.373], [5.038, 0.457, 14.369], [6.855, 6.882, 14.412], [1.437, 11.22, 14.37], [0.453, 1.531, 14.429], [3.179, 5.687, 14.457], [6.051, 9.513, 14.423], [4.167, 3.066, 14.492], [7.926, 4.346, 14.519], [3.769, 10.616, 15.756], [2.767, 0.817, 15.795], [7.42, 11.968, 15.786], [0.924, 6.424, 15.833], [6.522, 2.275, 15.85], [0.048, 9.144, 15.811], [1.863, 3.603, 15.865], [5.548, 4.956, 15.909], [4.622, 7.729, 15.888], [6.972, 7.085, 17.196], [3.228, 5.669, 17.221], [7.906, 4.31, 17.249], [6.063, 9.877, 17.144], [2.341, 8.52, 17.16], [5.124, 0.148, 17.137], [1.405, 11.266, 17.129], [4.164, 2.878, 17.227], [0.462, 1.504, 17.185], [4.646, 7.784, 18.614], [0.942, 6.413, 18.628], [5.566, 4.997, 18.646], [3.743, 10.578, 18.574], [0.017, 9.181, 18.603], [2.792, 0.805, 18.623], [7.435, 11.95, 18.608], [1.856, 3.586, 18.664], [6.504, 2.219, 18.653], [2.335, 8.488, 20.02], [6.97, 7.087, 20.022], [3.245, 5.69, 20.038], [1.418, 11.252, 19.989], [6.046, 9.865, 20.007], [0.472, 1.504, 20.029], [5.121, 0.126, 19.996], [7.894, 4.312, 20.059], [4.18, 2.902, 20.047], [4.644, 7.787, 21.389], [0.942, 6.404, 21.42], [5.571, 5.003, 21.431], [3.735, 10.552, 21.378], [0.025, 9.177, 21.383], [2.79, 0.819, 21.409], [7.455, 11.927, 21.397], [1.845, 3.601, 21.435], [6.51, 2.21, 21.443], [2.339, 8.482, 22.897], [6.986, 7.099, 22.847], [3.236, 5.688, 22.864], [1.474, 11.249, 22.874], [6.043, 9.859, 22.916], [0.465, 1.496, 22.89], [5.111, 0.094, 22.841], [7.888, 4.326, 22.891], [4.162, 2.899, 22.847]]}, "structure_relaxed_in_r2scan": {"lattice_angstrom": [[8.349, 0.0, 0.0], [0.0, 12.523, 0.0], [-2.777, -3.949, 39.704]], "species": ["Nb", "Nb", "Nb", "Nb", "Nb", "Nb", "Nb", "Nb", "Nb", "Pt", "Pt", "Pt", "Pt", "Pt", "Pt", "Pt", "Pt", "P", "Pt", "P", "P", "P", "Pt", "Pt", "Pt", "Pt", "P", "Pt", "P", "P", "In", "In", "In", "In", "In", "In", "P", "P", "P", "P", "P", "P", "In", "In", "In", "In", "In", "In", "P", "P", "P", "P", "P", "P", "In", "In", "In", "In", "In", "In", "P", "P", "P", "P", "P", "P", "In", "In", "In", "In", "In", "In", "P", "P", "P", "P", "P", "P", "In", "In", "In", "In", "In", "In", "P", "P", "P", "P", "P", "P", "In", "In", "In", "In", "In", "In", "P", "P", "P", "P", "P", "P", "In", "In", "In", "In", "In", "In", "P", "P", "P", "P", "P", "P", "In", "In", "In", "In", "In", "In", "P", "Pt", "P", "P", "Pt", "Pt", "P", "P", "P", "Pt", "Pt", "Pt", "Pt", "Pt", "P", "Pt", "Pt", "Pt", "Pt", "Pt", "Pt", "Pt", "Pt", "Pt", "Nb", "Nb", "Nb", "Nb", "Nb", "Nb", "Nb", "Nb", "Nb", "Pt", "Pt", "Pt", "Pt", "Pt", "Pt", "Pt", "Pt", "Pt", "Pt", "Pt", "Pt", "Pt", "Pt", "Pt", "Pt", "Pt", "Pt", "Nb", "Nb", "Nb", "Nb", "Nb", "Nb", "Nb", "Nb", "Nb", "Pt", "Pt", "Pt", "Pt", "Pt", "Pt", "Pt", "Pt", "Pt", "Pt", "Pt", "Pt", "Pt", "Pt", "Pt", "Pt", "Pt", "Pt"], "cartesian_positions_angstrom": [[1.898, 3.395, -15.561], [6.571, 1.948, -15.472], [0.889, 6.17, -15.534], [3.726, 10.414, -15.496], [8.309, 8.932, -15.523], [2.769, 0.671, -15.54], [7.444, 11.665, -15.512], [5.59, 4.736, -15.514], [4.612, 7.544, -15.549], [8.069, 4.042, -14.148], [6.889, 6.864, -14.178], [1.515, 11.033, -14.164], [4.235, 2.764, -14.07], [3.222, 5.604, -14.109], [5.936, 9.528, -14.113], [2.19, 8.218, -14.096], [5.133, 12.47, -13.974], [7.389, 12.421, -13.161], [1.594, 2.111, -13.128], [2.882, 0.133, -13.081], [4.155, 8.593, -12.852], [0.172, 8.051, -12.827], [6.666, 2.079, -12.621], [5.567, 5.011, -12.594], [7.995, 10.268, -12.367], [3.77, 10.694, -12.17], [3.957, 6.526, -12.058], [0.079, 5.856, -12.039], [0.127, 3.463, -11.896], [4.642, 3.039, -11.795], [6.001, 10.414, -10.614], [1.654, 10.474, -10.555], [2.31, 2.241, -10.474], [6.485, 6.152, -10.272], [1.934, 6.344, -10.274], [6.38, 2.042, -9.959], [2.029, 0.076, -9.023], [6.186, 8.343, -8.982], [2.019, 8.477, -8.902], [6.222, 12.355, -8.836], [2.225, 4.227, -8.831], [6.377, 4.182, -8.636], [4.073, 12.499, -7.436], [4.227, 4.185, -7.275], [4.127, 8.36, -7.453], [0.022, 12.525, -7.412], [0.166, 4.185, -7.289], [-0.072, 8.376, -7.45], [4.169, 2.043, -5.9], [4.17, 6.311, -5.892], [4.163, 10.429, -5.926], [0.013, 2.065, -5.89], [0.009, 6.314, -5.9], [-0.002, 10.439, -5.922], [6.262, 10.436, -4.428], [6.262, 2.087, -4.428], [6.262, 6.262, -4.428], [2.087, 10.436, -4.428], [2.087, 2.087, -4.428], [2.087, 6.262, -4.428], [6.262, 0.0, -2.952], [6.262, 4.174, -2.952], [6.262, 8.349, -2.952], [2.087, 0.0, -2.952], [2.087, 4.174, -2.952], [2.087, 8.349, -2.952], [0.0, 8.349, -1.476], [0.0, 12.524, -1.476], [0.0, 4.174, -1.476], [4.174, 8.349, -1.476], [4.174, 12.524, -1.476], [4.174, 4.174, -1.476], [0.0, 10.436, 0.0], [0.0, 2.087, 0.0], [0.0, 6.262, 0.0], [4.174, 10.436, 0.0], [4.174, 2.087, 0.0], [4.174, 6.262, 0.0], [2.087, 6.262, 1.476], [2.087, 10.436, 1.476], [2.087, 2.087, 1.476], [6.262, 6.262, 1.476], [6.262, 10.436, 1.476], [6.262, 2.087, 1.476], [2.087, 8.349, 2.952], [2.087, 0.0, 2.952], [2.087, 4.174, 2.952], [6.262, 8.349, 2.952], [6.262, 0.0, 2.952], [6.262, 4.174, 2.952], [4.174, 4.174, 4.428], [4.174, 8.349, 4.428], [4.174, 12.524, 4.428], [0.0, 4.174, 4.428], [0.0, 8.349, 4.428], [0.0, 0.0, 4.428], [4.212, 6.261, 5.893], [4.169, 10.436, 5.931], [4.196, 2.08, 5.885], [0.006, 6.272, 5.92], [-0.034, 10.439, 5.923], [-0.026, 2.088, 5.899], [6.248, 2.069, 7.403], [6.266, 6.289, 7.418], [6.248, 10.41, 7.448], [2.094, 2.09, 7.305], [2.128, 6.292, 7.351], [2.057, 10.4, 7.391], [2.243, 4.168, 8.778], [1.98, 0.031, 8.793], [6.337, 4.148, 8.857], [2.145, 8.328, 8.9], [6.203, 8.349, 8.966], [6.113, 0.016, 8.958], [0.045, 7.886, 10.286], [0.169, 4.175, 10.229], [4.25, 4.469, 10.37], [8.278, -0.015, 10.323], [3.955, 0.09, 10.425], [4.114, 8.698, 10.612], [0.418, 2.009, 12.11], [0.511, 5.916, 12.161], [4.235, 2.513, 12.126], [0.904, 10.629, 12.114], [3.305, 10.763, 12.193], [4.858, 6.257, 12.252], [6.749, 4.889, 12.561], [6.161, 8.169, 12.578], [2.568, 6.86, 12.621], [2.704, 0.954, 12.868], [0.041, 8.639, 12.887], [6.488, 2.496, 12.846], [1.875, 3.677, 13.001], [7.427, 12.143, 12.942], [5.354, 11.181, 13.077], [2.408, 8.425, 14.371], [5.022, 0.438, 14.403], [6.839, 6.87, 14.443], [1.396, 11.18, 14.354], [0.442, 1.57, 14.444], [3.236, 5.674, 14.491], [6.037, 9.508, 14.429], [4.187, 3.03, 14.466], [7.915, 4.352, 14.534], [3.769, 10.614, 15.772], [2.756, 0.766, 15.785], [7.434, 12.003, 15.786], [0.932, 6.42, 15.852], [6.52, 2.285, 15.852], [0.062, 9.098, 15.815], [1.88, 3.645, 15.847], [5.562, 4.92, 15.924], [4.625, 7.744, 15.923], [6.966, 7.078, 17.198], [3.241, 5.677, 17.238], [7.912, 4.32, 17.259], [6.068, 9.88, 17.144], [2.35, 8.531, 17.165], [5.141, 0.136, 17.157], [1.393, 11.24, 17.118], [4.148, 2.844, 17.214], [0.47, 1.503, 17.185], [4.656, 7.782, 18.615], [0.951, 6.44, 18.621], [5.561, 4.98, 18.634], [3.745, 10.579, 18.57], [0.014, 9.175, 18.603], [2.789, 0.785, 18.61], [7.451, 11.94, 18.599], [1.856, 3.582, 18.656], [6.508, 2.218, 18.639], [2.345, 8.495, 20.018], [6.972, 7.085, 20.018], [3.243, 5.688, 20.032], [1.417, 11.245, 19.988], [6.047, 9.866, 19.997], [0.486, 1.498, 20.008], [5.13, 0.132, 19.988], [7.888, 4.31, 20.035], [4.175, 2.888, 20.021], [4.645, 7.807, 21.38], [0.934, 6.417, 21.413], [5.564, 5.006, 21.409], [3.75, 10.568, 21.375], [0.023, 9.186, 21.374], [2.803, 0.791, 21.393], [7.454, 11.922, 21.394], [1.832, 3.601, 21.422], [6.514, 2.197, 21.426], [2.35, 8.494, 22.872], [6.968, 7.107, 22.821], [3.225, 5.71, 22.825], [1.471, 11.215, 22.868], [6.05, 9.839, 22.901], [0.491, 1.502, 22.848], [5.12, 0.082, 22.833], [7.871, 4.341, 22.85], [4.154, 2.91, 22.794]]}}], "notes_on_the_results": {"notes": ["in cells 1, 2, 3 and 4 the two interfaces together are rich in the semiconductor's anions, as the search could choose among a face's endings and add atoms; a real contact with fewer to draw on could have another barrier", "in 1 of its 4 cells the two crystals have mixed, so the interface isn't abrupt: the barrier there is that of the mixed layer found, and not of the contact's own crystal and face, and the interface energy includes the heat of that reaction, as far as this thin cell and short search let it go", "the search could add or remove atoms at the chemical potentials given, as if from a reservoir, and the interface energy includes what that gained; had the two crystals been their only source, with pure elements left over, the same cells would give 1.51 J/m², or less if those elements reacted in turn"]}, "run_times": ["structure search with the learned potential PET-MAD, 8 runs (92 to 198 atoms): 449 to 852 s each on 16 vCPUs (AMD EPYC, Intel Xeon).", "r²SCAN relaxation in our DFT code, 3 runs (129 to 136 atoms): 114 to 197 s each on 16 vCPUs (AMD EPYC).", "r²SCAN single point in our DFT code (132 atoms): 969 s on 16 vCPUs (AMD EPYC).", "r²SCAN single point in our DFT code, 2 runs (129 to 136 atoms): 118 to 281 s each on 16 vCPUs (AMD EPYC).", "r²SCAN relaxation in our DFT code (198 atoms): 212 s on 60 vCPUs (AMD EPYC).", "r²SCAN single point in our DFT code (198 atoms): 184 s on 60 vCPUs (Intel Xeon)."]}